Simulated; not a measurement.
{"formula": "BaSeF", "space_group": "C2/m", "property": "surface energy and band edges", "of": {"face": "(1 0 -1)", "termination": "Ba, with Se at 0.38 Å beneath it as cut"}, "method": {"name": "r²SCAN+rVV10 on a slab, with HSE06 for the band edges that are marked so", "program": "dft", "known_error": "In our tests on ten faces, ionisation energies were on average 0.4 eV off in HSE06 and 0.8 in r²SCAN, and up to 1.1 and 1.7 too low (MgO), and seven faces' affinities 0.3 and 0.4 eV off on average, and up to 0.9 and 1.2; the surface energy is untested."}, "notes": ["The cut breaks 11.1 Ba–Se (3.33 to 3.53 Å) and 7.4 Ba–F (2.67 Å) bonds per nm², for the two new faces together.", "The slab is bare and stoichiometric. A learned potential (PET-OMat) chose its cut and starting positions, from which r²SCAN+rVV10 relaxed it, with its middle held. A reconstruction may have been missed.", "The remaining notes are on the crystal's structure and ground state.", "The gap in r²SCAN+rVV10 is typically 20 to 30% too narrow, by our tests."], "values": {"surface_energy_J_per_m2": 0.6, "ionisation_energy_eV": 4.22, "electron_affinity_eV": 2.07, "ionisation_energy_hse06_eV": 4.6, "electron_affinity_hse06_eV": 1.66, "gap_at_face_eV": 2.15, "tensile_surface_stress_averaged_over_directions_N_per_m": 0.2, "outer_atoms_move_out_from_slab_middle_A": {"Ba": -0.25}}, "structure": {"cell": {"a": 6.273, "b": 6.371, "c": 7.453, "beta": 103.78}, "sites": [["Ba", "4i", 0.2073, 0, 0.8008], ["Se", "4i", 0.348, 0, 0.3702], ["F", "4g", 0, 0.238, 0]], "relaxed_in": "r²SCAN+rVV10", "starting_structure": "a calculated one, made by putting other elements into a structure from the Materials Project or the Crystallography Open Database and relaxing it with the learned potential PET-OMat", "slab": {"atoms": 42, "thickness_A": 18.6, "surface_cell": {"a": 6.37, "b": 8.52, "gamma": 90.0}}}, "ground_state": {"method": "r²SCAN+rVV10", "program": "dft", "energy_above_hull_meV_per_atom": 0, "magnetic_order": "none"}, "run_times": {"this_property": ["The learned potential PET-OMat, first guess at the structure, which DFT may not use (6 atoms): 11 s on 4 vCPUs (Intel Xeon).", "The learned potential PET-OMat, screening and relaxations of candidate slabs, 3 runs (at most 128 atoms): from 49 s (1 face) to 3.6 min (13 faces) on 16 vCPUs (AMD EPYC), summing to 5.3 min.", "r²SCAN+rVV10 relaxation in a fixed cell, 3 runs (cell with vacuum): from 76 s (24 atoms, 12 k-points, 12 steps) to 91 s (30 atoms, 6 k-points, 6 steps) on 4 vCPUs (Intel Xeon), summing to 4.3 min.", "r²SCAN+rVV10 single point, 6 runs: from 4 s (6 atoms, 105 k-points) to 1.9 min (30 atoms, 12 k-points, cell with vacuum) on 4 vCPUs, summing to 3.5 min.", "r²SCAN+rVV10 relaxation in a fixed cell, 3 runs (cell with vacuum): from 17 s (36 atoms, 12 k-points, 2 steps) to 27 s (42 atoms, 8 k-points, 4 steps) on 16 vCPUs (AMD EPYC), summing to 68 s.", "r²SCAN+rVV10 single point, 4 runs (cell with vacuum): from 14 s (30 atoms, 6 k-points) to 30 s (42 atoms, 15 k-points) on 16 vCPUs (AMD EPYC), summing to 88 s.", "r²SCAN+rVV10 single point, 2 runs (cell with vacuum): 23 s (24 atoms, 6 k-points) and 31 s (30 atoms, 4 k-points) on 4 vCPUs (Intel Xeon).", "r²SCAN+rVV10 single point with band energies, 3 runs (cell with vacuum): from 43 s (42 atoms, 12 k-points, bands at 16 k-points) to 60 s (36 atoms, 15 k-points, bands at 35 k-points) on 16 vCPUs (AMD EPYC), summing to 2.6 min.", "r²SCAN+rVV10 single point with band energies, 2 runs (6 atoms, bands at 1 k-point): 6 s (48 k-points) and 7 s (75 k-points) on 4 vCPUs (AMD EPYC).", "HSE06 single point with band energies (6 atoms, 75 k-points, bands at 3 k-points): 13 s on 16 vCPUs (AMD EPYC).", "HSE06 single point, 3 runs (cell with vacuum): from 30 s (24 atoms, 6 k-points) to 42 s (30 atoms, 6 k-points) on 16 vCPUs (AMD EPYC), summing to 1.9 min.", "Together these used 4.0 vCPU-hours.", "These runs were for 3 cuts of its faces together."]}}